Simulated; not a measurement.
{"formula": "TmNi2B2C", "space_group": "I4/mmm", "property": "the elastic constants, and the bulk, shear and Young's moduli, in HSE06+D3", "method": {"name": "small strains in HSE06, starting from the crystal as relaxed in HSE06+D3", "program": "dft", "run_in": "HSE06+D3", "as_run": ["The DFT code strained the relaxed crystal in HSE06+D3. Its stresses are corrected for a coarse k-mesh by runs of r²SCAN+rVV10. r²SCAN+rVV10 has next to no gap there, so a second coarse mesh checks that correction."], "in_general": "The crystal is relaxed in HSE06, with D3 dispersion if its ground state is in HSE06+D3 or has layers, chains or molecules, and strained slightly along each independent direction, in its magnetic order. Each cell's atoms are relaxed on a coarse k-mesh, and r²SCAN's change of stress on a fine one corrects for that, except in magnetic, correlated or nearly gapless insulators. The moduli are Hill's means at 0 K. The DFT code relaxes the crystal and each strained cell's atoms, and gives the stresses. Our own scripts combine them and fit the constants.", "caveats": ["Those differ slightly, which adds to the error of any difference between the runs, and can by itself fail a check.", "Our PAW files hold the 4f electrons of Tm in the core, as those of a trivalent ion, so its 4f moments and levels are left out unless a method treats that shell by name."]}, "notes": ["The DFT code strained the relaxed crystal in HSE06+D3. Its stresses are corrected for a coarse k-mesh by runs of r²SCAN+rVV10. r²SCAN+rVV10 has next to no gap there, so a second coarse mesh checks that correction."], "structure": {"cell": {"a": 3.459, "c": 10.12}, "sites": [["Tm", "2a", 0, 0, 0], ["Ni", "4d", 0, 0.5, 0.25], ["B", "4e", 0, 0, 0.3541], ["C", "2b", 0, 0, 0.5]], "relaxed_in": "HSE06+D3", "starting_structure": "a calculated one from the Materials Project"}, "values": {"bulk_modulus_in_HSE06+D3_in_GPa": 215, "shear_modulus_in_HSE06+D3_in_GPa": 80, "Young's_modulus_in_HSE06+D3_in_GPa": 214}, "notes_on_the_results": {"notes": ["Elastic constants in GPa (atoms relaxed under strains of about 2%, x along a and y in the plane of a and b): C₁₁ = 316, C₁₂ = 164, C₁₃ = 172, C₃₃ = 288, C₄₄ = 68.5, C₆₆ = 145.", "A polycrystal, by Hill's mean: bulk modulus 215 GPa, shear modulus 80.1 GPa, Young's modulus 214 GPa, Poisson's ratio 0.33.", "With 486 k-points on the coarse mesh in place of 243, the bulk and shear moduli are 215 and 78.3 GPa, and single strains' stiffnesses move by up to 4%.", "Held at HSE06+D3's lattice and not its own, and with its atoms relaxed, r²SCAN+rVV10 gives a bulk modulus of 234 GPa and a shear modulus of 80.9 GPa."], "on_the_method": {"caveats": ["With 486 k-points on the coarse mesh in place of 243, the bulk and shear moduli are 215 and 78.3 GPa, and single strains' stiffnesses move by up to 4%."]}}, "run_times": {"this_calculation": ["r²SCAN+rVV10 relaxation in a fixed cell for the elastic constants, 5 runs (6 atoms, 20×20×20 k-mesh): from 40 s (3 steps) to 93 s (4 steps) on 16 vCPUs, summing to 5.8 min.", "HSE06+D3 relaxation in a fixed cell for the elastic constants, 4 runs (6 atoms, 243 k-points): from 72 s to 6.5 min (both of those: 4 steps) on 16 vCPUs (AMD EPYC), summing to 11 min.", "r²SCAN+rVV10 single point for the elastic constants, 8 runs (6 atoms): from 10 s (243 k-points) to 14 s (486 k-points) on 4 vCPUs (Intel Xeon), summing to 95 s.", "r²SCAN+rVV10 single point for the elastic constants, 4 runs (6 atoms, 20×20×20 k-mesh): 10 to 49 s each on 16 vCPUs, summing to 1.8 min.", "HSE06+D3 single point for the elastic constants, 4 runs (6 atoms, 486 k-points): 63 s to 2.2 min each on 16 vCPUs, summing to 6.6 min.", "Together these used 6.7 vCPU-hours."]}}